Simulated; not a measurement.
{"formula": "K3Zn2F7", "space_group": "I4/mmm", "property": "point defect", "of": {"defect": "O on F's site", "site": ["F", "8g", 0, 0.5, 0.0949]}, "method": {"name": "HSE06 supercell at one k-point, with the atoms held where r²SCAN left them after a search in PBEsol, and corrected for its size", "program": "VASP 6.6.1, with our DFT code for the band gap and the permittivities, and pydefect 0.10.1 for the correction"}, "notes": ["Charges from +1 to −1 were calculated, in a supercell of 108 atoms whose images lie 12.1 Å apart. There, at one mean-value k-point, away from Γ, VASP relaxed twelve defect structures with PBEsol, and then, with r²SCAN, the best at each charge that the defect held. A relaxation stops, often at its first step in the second functional, once it is predicted to gain under 4 meV more in the first or 8 meV in the second, and that gain is counted. One that runs out of steps may have up to 50 meV left. The size correction (after Kumagai and Oba) uses a static permittivity of 5.9 to 8.2 by axis. Of three sites it is on the one that is lowest at a charge of −1, by 0.08 and 0.62 eV in PBEsol. Its other charges were started only there, and on another site its levels may differ.", "Each charge's spin was chosen at a k-point that splits degenerate levels, and in PBEsol unless another came close there, so a higher one may be the true one. Only the nearest neighbours are listed, so longer bonds may be left out.", "The remaining notes are on the crystal's structure and ground state.", "The gap of a halide in r²SCAN is typically 25 to 35% too narrow, by our tests."], "caution": "Some of these results are doubtful; see the notes after them.", "structure": {"cell": {"a": 4.05, "c": 21.085}, "sites": [["K", "2a", 0, 0, 0], ["K", "4e", 0, 0, 0.1844], ["Zn", "4e", 0, 0, 0.4035], ["F", "2b", 0, 0, 0.5], ["F", "4e", 0, 0, 0.3083], ["F", "8g", 0, 0.5, 0.0949]], "relaxed_in": "r²SCAN", "starting_structure": "a measured one from the Crystallography Open Database"}, "values": {"host_band_gap_eV": 6.63, "stable_charges": [1, 0, -1], "transition_levels": [{"charges": "+1/0", "above_valence_band_eV": 0.26, "below_conduction_band_eV": 6.37}, {"charges": "0/-1", "above_valence_band_eV": 3.07, "below_conduction_band_eV": 3.56}]}, "ground_state": {"method": "r²SCAN", "program": "our DFT code", "energy_above_hull_meV_per_atom": 0, "magnetic_order": "none"}, "notes_on_the_results": {"notes": ["VASP then ran HSE06 on three of the defect's structures and on the perfect cell, with the atoms held. Those are the states that were stable in r²SCAN or might become so, and the hybrid hasn't tested any other charge. The valence-band top is the perfect cell's highest level, moved by r²SCAN's step from its k-point to the true top, and the gap of 6.6 eV is HSE06's by our DFT code.", "As the Fermi level rises through the gap, the defect's charge goes from +1 to 0, then −1. (+1/0) lies 0.26 eV above the valence-band top and 6.37 eV below the conduction-band bottom. (0/−1) lies 3.07 eV above the valence-band top and 3.56 eV below the conduction-band bottom.", "Counting from the valence-band top, the study from r²SCAN's energies, in the same gap, has (+1/0) at 1.17 eV; (0/−1) at 3.07 eV.", "At a charge of −1, it has 2 Zn at 1.87 Å and 4 K at 2.70 to 2.75 Å, where F had 2 Zn at 2.03 Å and 4 K at 2.77 to 2.85 Å. At a charge of 0, with one unpaired electron and 94% of the atoms' spin on one O, it has 2 Zn at 2.01 Å and 4 K at 2.85 to 2.90 Å, where F had 2 Zn at 2.03 Å and 4 K at 2.77 to 2.85 Å. At a charge of +1, with two unpaired electrons and 62% of the atoms' spin on one O, it has 2 Zn at 2.02 Å and 4 K at 2.92 Å, where F had 2 Zn at 2.03 Å and 4 K at 2.77 to 2.85 Å.", "HSE06 often makes so wide a gap too narrow, by a few tenths of an eV or, in the widest, by over 2 eV, so levels may lie further from one edge or both than is given, and one just inside the true gap may be missed."], "on_the_method": {"known_error": "Only two deep acceptors' levels were checked, which were 0.06 and 0.13 eV deeper than measured."}}, "run_times": {"this_property": ["Our DFT code, r²SCAN single point (12 atoms, 64 k-points): 5 s on 4 vCPUs (Intel Xeon 6975P-C).", "Our DFT code, HSE06 single point with band energies (12 atoms, 49 k-points, bands at 2 k-points): 28 s on 16 vCPUs (AMD EPYC).", "Our DFT code, r²SCAN single point with band energies (12 atoms, 147 k-points, bands at 4 k-points): 5 s on 4 vCPUs (Intel Xeon 6975P-C).", "Our DFT code, r²SCAN DFPT Γ-point phonons, permittivity and Born charges with their ground state (12 atoms, 64 k-points, further k-points of its own for the field's response): 53 s on 4 vCPUs (Intel Xeon 6975P-C).", "pydefect, finite-size charge corrections, 13 runs: 3 to 4 s each on 4 vCPUs (AMD EPYC), summing to 40 s.", "Its runs, timed or not, include those on the perfect crystal, and the semilocal search for the defect's structures."]}}